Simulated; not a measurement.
{"formula": "InSb3", "space_group": "Amm2", "property": "relaxed structure and formation energy", "method": {"name": "r²SCAN+rVV10", "program": "dft"}, "notes": ["A learned potential took the relaxation's first steps, and DFT finished it. No distortion of lower symmetry was looked for, except any that an order of spins or orbitals brings, so the crystal may be unstable against one.", "The values with spin–orbit coupling rest on a further run, with no atom moved. All the others leave it out.", "The hull is built from a list of measured and predicted phases of these elements, in the same method. Most of those were relaxed by a learned potential and then loosely by DFT, which in a few left the potential's cell as it was.", "The states at the Fermi level are averaged over about 0.1 eV.", "A label such as Sb1 counts that element's sites, in the structure's order.", "The formation energy is relative to fcc In and rhombohedral Sb."], "values": {"formation_energy_eV_per_atom": -0.019, "energy_above_hull_meV_per_atom": 81, "cohesive_energy_eV_per_atom": 2.78, "band_gap_eV": 0.0, "states_at_fermi_level_per_eV_per_atom": 0.27, "unenhanced_sommerfeld_coefficient_mJ_per_K2_per_mol_of_atoms": 0.63, "density_g_per_cm3": 6.76, "volume_Å3_per_atom": 29.5, "magnetic_order": "none", "formation_energy_with_spin_orbit_eV_per_atom": -0.02, "band_gap_with_spin_orbit_eV": 0.0, "states_at_fermi_level_with_spin_orbit_per_eV_per_atom": 0.27, "dimensions_of_bonding": 3, "is_polar": true, "nearest_neighbours_Å": {"Sb–Sb": 2.83, "In–Sb": 2.9}, "neighbours": {"In": "6 Sb (5 at 2.90 to 3.04 and 1 at 3.61 Å) [octahedron, uneven bonds, angles 81 to 99°]", "Sb1": "4 In (1 at 2.90, 2 at 3.03 and 1 at 3.61 Å) and 2 Sb at 3.02 Å", "Sb2": "5 Sb (1 at 2.83, 2 at 3.02 and 2 at 3.04 Å) [square pyramid]", "Sb3": "3 Sb (1 at 2.83 and 2 at 3.04 Å) and 2 In at 3.04 Å"}, "lowest_mixture_of_other_formulas": [{"formula": "InSb", "space_group": "F-43m", "share_of_atoms": 0.5, "formation_energy_eV_per_atom": -0.201, "structure_is_from": "the Materials Project"}, {"formula": "Sb", "share_of_atoms": 0.5}], "energy_above_that_mixture_meV_per_atom": 81}, "structure": {"cell": {"a": 6.012, "b": 6.025, "c": 6.515}, "sites": [["In", "2a", 0, 0, 0], ["Sb", "2a", 0, 0, 0.4454], ["Sb", "2b", 0.5, 0, 0.4939], ["Sb", "2b", 0.5, 0, 0.9285]], "relaxed_in": "r²SCAN+rVV10", "before_relaxation": {"source": "a calculated one from the Alexandria database", "space_group": "Amm2", "cell": {"a": 6.086, "b": 6.1, "c": 6.599}, "sites": [["In", "2a", 0, 0, 0], ["Sb", "2a", 0, 0, 0.4486], ["Sb", "2b", 0.5, 0, 0.4869], ["Sb", "2b", 0.5, 0, 0.9245]]}}, "notes_on_the_results": {"notes": ["Another structure of this formula, one built by analogy with a form of InP₃, in space group R-3m, lies 6 meV per atom below the crystal. That structure has a formation energy of −0.025 eV per atom and 29.3 Å³ per atom, and is listed with 8 atoms in its primitive cell. On its own mesh of k-points, that structure's gap is zero in r²SCAN+rVV10.", "No lower state came from starting with parallel or opposed spins."], "on_the_method": {"known_error": "On compounds with a large volume per atom in our tests, it missed measured formation enthalpies by 0.06 eV per atom and volumes by 1.7% on average. Its competing phases and elements may have used any of our builds. Put on one zero, their energies agreed within 0.13 meV per atom in nine of ten, but about one magnetic run in fifty ended in another state."}}, "run_times": {"relaxation_and_ground_state": ["The learned potential PET-MAD, first guess at the structure, which DFT may not use (4 atoms): 18 s on 4 vCPUs (Intel Xeon).", "r²SCAN+rVV10 single point, 7 runs: from 11 s (4 atoms, 72 k-points, spin-polarised) to 24 s (8 atoms, 128 k-points, spin-polarised, light settings) on 4 vCPUs (Intel Xeon), summing to 2.0 min.", "r²SCAN+rVV10 single point, 2 runs (8 atoms, 128 k-points, spin-polarised, light settings): 7 to 8 s each on 16 vCPUs (Intel Xeon).", "r²SCAN+rVV10 relaxation (4 atoms, 288 k-points, 7 steps): 28 s on 4 vCPUs (Intel Xeon).", "r²SCAN+rVV10 relaxation (4 atoms, 1,944 k-points, 8 steps): 42 s on 16 vCPUs (Intel Xeon).", "r²SCAN+rVV10 single point with band energies (4 atoms, 392 k-points, bands at 310 k-points): 7 s on 16 vCPUs (Intel Xeon).", "r²SCAN+rVV10 single point with density of states (4 atoms, 1,372 k-points): 22 s on 16 vCPUs (Intel Xeon).", "r²SCAN+rVV10+SOC single point with density of states (4 atoms, 1,372 k-points): 33 s on 16 vCPUs (Intel Xeon).", "Together these used 43 vCPU-minutes."]}}